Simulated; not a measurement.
{"formula": "Mn2RhN", "space_group": "R-3m", "property": "magnetic ground state among collinear orders", "method": {"name": "r²SCAN", "program": "dft", "known_error": "On metals of V to Ni other than oxides and halides in our tests, it told rightly whether a magnet has a net moment or is an antiferromagnet in 82 of 96, made strong magnets' net moments 14% too large on average, and gave moments to 13 of 22 that have no magnetic order. Its competing phases and elements may have used any of our builds. Put on one zero, their energies agreed within 0.13 meV per atom in nine of ten, but about one magnetic run in fifty ended in another state."}, "notes": ["The moments are spins alone, and a site's is that within a sphere whose radius is about 0.4 of its atom's shortest bond.", "Plain r²SCAN's moments in the antiferromagnetic metals that we tested were about right where the measured ones are large, but 1 to 2 μB too high where those are about 2 μB or less. Plain r²SCAN also gives moments, small or large, to many metals that have no magnetic order.", "r²SCAN's large moments on Mn made several metals' volumes over 5% too large in our tests."], "caution": "Some of these results are doubtful; see the notes after them.", "values": {"magnetic_order": "antiferromagnetic", "kind_of_order_is_decided_in_this_method": true, "net_moment_μB_per_formula_unit": 0.0, "site_moments_μB": {"Mn": [3.22, -3.22], "Rh": [0.13, -0.13]}, "list_of_orders": [{"order": "the ground state's order (spins opposed in 2/3 of the Mn–Mn pairs at 2.85 Å, 2/3 at 2.91 Å, none at 4.08 Å and 2/3 at 4.41 Å)", "energy_meV_per_magnetic_atom": -179}, {"order": "spins opposed in 2/3 of the Mn–Mn pairs at 2.85 Å, 2/3 at 2.91 Å, 1/3 at 4.08 Å and 2/3 at 4.41 Å", "energy_meV_per_magnetic_atom": -160}, {"order": "spins opposed in 2/3 of the Mn–Mn pairs at 2.85 Å, 2/3 at 2.91 Å, none at 4.08 Å and 1/3 at 4.41 Å", "energy_meV_per_magnetic_atom": -148}, {"order": "spins opposed in 2/3 of the Mn–Mn pairs at 2.85 Å, 1/3 at 2.91 Å, all at 4.08 Å and 2/3 at 4.41 Å", "energy_meV_per_magnetic_atom": -101}, {"order": "parallel spins", "energy_meV_per_magnetic_atom": 0}]}, "structure": {"cell": {"a": 2.858, "c": 19.654}, "sites": [["Mn", "6c", 0, 0, 0.2278], ["Rh", "3a", 0, 0, 0], ["N", "3b", 0, 0, 0.5]], "relaxed_in": "r²SCAN", "starting_structure": "a calculated one from the Alexandria database"}, "ground_state": {"method": "r²SCAN", "program": "dft", "energy_above_hull_meV_per_atom": 44}, "notes_on_the_results": {"notes": ["By their coarse meshes of k-points, the list's energies can be several meV off.", "Spins are opposed in 2/3 of the Mn–Mn pairs at 2.86 Å and in 2/3 at 2.91 Å. The spins form alternating (110) layers, 1.4 Å apart. The pairs that N bridges at over 140° are Mn–N–Mn at 4.08 Å (180°), all parallel.", "This is the lowest state found from 11 collinear starts. The list's distances and energies, per Mn, are from rougher runs with fewer k-points, on the structure relaxed from parallel spins. With the two compared states relaxed and with the full k-points, this state lies 194 meV per Mn below parallel spins. The list leaves out further states, from −77 up.", "In its magnetic order, a distortion strains the crystal by up to 1.5% and shifts atoms by up to 0.03 Å, which is averaged out in the structure that is given. Before that averaging, Mn has 3 N (1 at 2.00 and 2 at 2.06 Å)."]}}